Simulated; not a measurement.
{"formula": "Rb3NaU3Se8", "space_group": "C2/m", "property": "refractive index and optical absorption", "method": {"name": "r²SCAN+rVV10 by independent particles, moved to HSE06's gap, without excitons, local fields, phonons or spin–orbit coupling", "program": "dft", "known_error": "We have no test on magnets, and in our tests on 54 other crystals with direct gaps over 1.2 eV, it missed the refractive index measured below the gap by 3% on average."}, "notes": ["Spin–orbit coupling, which is left out, splits a partly filled f shell, and may change the gap and this spectrum markedly.", "The onsets share the error of HSE06's gap. We have no test on such magnets, and in our tests on four magnetic dioxides of actinides HSE06 missed the measured gap by 0.3 eV on average.", "Coordinates of k are in the reciprocal axes of the conventional cell.", "The remaining notes are on the crystal's structure and ground state.", "A partly filled 5f shell has several states in r²SCAN, and a calculation can end in one that is up to 0.1 eV per atom above the lowest, with another gap and another ranking of the magnetic orders.", "The ground state's moments on uranium are the spins alone, without the orbital moments that spin–orbit coupling brings. The real moments on uranium, and their order, may be quite different, or they may vanish.", "r²SCAN puts the filled 5f levels of uranium too high and the empty ones too low, so the real gap may be much wider than r²SCAN's.", "r²SCAN+rVV10 can choose the wrong magnetic order, or give one to a crystal that really has none."], "caution": "Some of these results are doubtful; see the notes after them.", "values": {"refractive_index_at_long_wavelengths": 2.29, "electronic_permittivity": 5.25, "refractive_index_at_589_nm": 2.67, "refractive_index_at_589_nm_by_polarisation": {"perpendicular to the ab plane": 2.08, "along a": 2.91, "along b": 2.92}, "birefringence_at_long_wavelengths": 0.399, "birefringence_at_589_nm": 0.84, "abbe_number": null, "onset_of_direct_absorption_at_1_per_μm_eV": 2.39, "onset_above_band_gap_eV": 0.16, "onset_of_direct_absorption_at_10_per_μm_eV": 2.42, "direct_absorption_at_589_nm_per_μm": 0, "efficiency_of_an_ideal_solar_cell_0.5_μm_thick_by_direct_absorption_percent": 13.4}, "structure": {"cell": {"a": 14.622, "b": 8.477, "c": 9.374, "beta": 122.03}, "sites": [["Rb", "2a", 0, 0, 0], ["Rb", "4e", 0.25, 0.25, 0], ["Na", "2d", 0, 0.5, 0.5], ["U", "2c", 0, 0, 0.5], ["U", "4f", 0.25, 0.25, 0.5], ["Se", "4i", 0.2337, 0, 0.6961], ["Se", "4i", 0.2606, 0, 0.3065], ["Se", "8j", 0.0229, 0.2355, 0.309]], "relaxed_in": "r²SCAN+rVV10", "starting_structure": "a calculated one from the Alexandria database"}, "ground_state": {"method": "r²SCAN+rVV10", "program": "dft", "energy_above_hull_meV_per_atom": 8, "magnetic_order": "ferromagnetic", "kind_of_order_is_decided_in_this_method": false}, "notes_on_the_results": {"notes": ["Every transition is moved up by 1.92 eV, which makes the least direct gap 2.39 eV, as in HSE06. The band gap in HSE06 is 2.23 eV, and without phonons nothing is absorbed between the two.", "The transition across r²SCAN+rVV10's least direct gap, at a point near k = (0.99, 0.34, −0.48), is weak: its Kane energy 2|p|²/m is 0.04 eV, as a mean over polarisations. No transition at that point up to 3.0 eV higher has a mean Kane energy of 1 eV. But absorption is strong just above that gap, so the transition across the least direct gap doesn't describe the edge.", "Some polarisation reaches 1 per μm at 2.39 eV, and at 3.08 eV all of them do, a spread of 0.69 eV. The first polarisation lies along a and the last nearly perpendicular to the ab plane, 83° apart.", "Up to 9 eV, the mean ε₂, smoothed by 0.1 eV, has peaks of 8.4 at 2.6 eV, 1.6 at 4.4 eV and 5.0 at 5.4 eV.", "The mean index rises by 0.9351 from 656 to 486 nm, for an Abbe number of 1.8, which doesn't count, since the crystal absorbs at or near those wavelengths.", "Sunlight (AM1.5G) offers 10.1 mA/cm² above the band gap of 2.23 eV, of which a film 500 nm thick on a mirror, with no reflection at its front, absorbs 7.6 by direct transitions. With only the radiative loss of a perfect absorber with that gap, a film's efficiency would be 13.4%. That is as uncertain as the absorption near the edge.", "The shift exceeds the gap that it corrects, so the strength of the absorption near the edge is uncertain. Where that absorption is strong, the index is uncertain too, even at long wavelengths. In a magnet one shift for all transitions is crude, and those within an ion's own shell, which colour many such crystals, are missing. With uranium, spin–orbit coupling could lower the edge by anything from almost nothing to about 1.2 eV, and no value from this spectrum is corrected for that. If p, d or f levels of uranium form a band edge, spin–orbit coupling mixes them, which can brighten a weak or forbidden transition, though not one that parity forbids, and can shrink the spread between polarisations. r²SCAN+rVV10 misplaces the f levels of uranium, so the transitions from or to them are unreliable.", "The remaining notes are on the crystal's structure and ground state.", "The magnetic order is undecided, since the lowest states are too close to rank with confidence."]}, "run_times": {"this_property": ["HSE06 single point with band energies, 2 runs (15 atoms, 16 k-points, bands at 7 k-points, spin-polarised): 62 to 90 min each on 16 vCPUs (Intel Xeon).", "PBEsol+U single point, 2 runs (15 atoms, 9 k-points, spin-polarised): 41 s to 5.2 min each on 4 vCPUs (Intel Xeon).", "PBEsol+U search for the lowest filling of the orbitals (15 atoms, 9 k-points, spin-polarised, light settings): 5.7 min on 16 vCPUs (Intel Xeon).", "r²SCAN+rVV10 single point with independent-particle optics, 2 runs (15 atoms, 84 k-points, spin-polarised): 6.1 min (1 k-point for the optics, 57 empty bands) and 28 min (121 empty bands, k·p interpolation between the k-points) on 16 vCPUs (Intel Xeon).", "Together these used 51 vCPU-hours."]}}